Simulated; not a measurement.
{"formula": "La2OTe2", "space_group": "Ibam", "property": "Seebeck coefficient against doping and temperature", "of": {"carriers": "holes"}, "method": {"name": "Boltzmann equation at a constant relaxation time, on r²SCAN's bands with spin–orbit coupling and without rVV10", "program": "The DFT code and BoltzTraP2 26.3.1", "known_error": "In our tests on 18 doped crystals with gaps under 1 eV in r²SCAN, it missed 76 measured coefficients by 24 μV/K in the median, and nine in ten by under 100."}, "notes": ["BoltzTraP2 interpolated the bands from 143 k-points that symmetry leaves distinct, and misses further points near the edges by about 1 meV.", "The undoped values hang on the gap, and the coefficient above all on the assumption that electrons and holes have the same relaxation time. At 300 K they hold only for a perfect crystal, since a real one's defects can outnumber so few carriers.", "Each mass is that of one parabolic band with as many holes and the same conductivity or Seebeck coefficient. Those are of the holes alone, and count the undoped crystal's own among them.", "The values without an axis are for grains of all orientations side by side.", "While one sign of carrier conducts, the coefficient depends on how the relaxation time changes with energy, and not on its length. The second set of values has scattering in proportion to the density of states, which in doped crystals missed measurements by more, nearly always falling short, and sometimes had the wrong sign.", "Doping only moves the Fermi level in the static crystal's bands, which is crude at 10²¹ per cm³. Phonon drag and polarons are left out, and whether the crystal can be so doped or so heated isn't calculated.", "The remaining notes are on the crystal's structure and ground state.", "Without spin–orbit coupling, a narrow gap in r²SCAN+rVV10 of a compound of Sb, Te, Hg or Tl can be too wide as well as too narrow.", "With spin–orbit coupling a gap in r²SCAN+rVV10 is usually too narrow, so it needn't be nearer the real one than the gap without."], "caution": "Some of these results are doubtful; see the notes after them.", "values": {"net_doping_per_cm3": [1e+18, 1e+19, 1e+20, 1e+21], "seebeck_coefficient_microvolt_per_K": {"300 K": [398, 209, 71, 29], "600 K": [249, 300, 138, 56], "900 K": [-15, 229, 193, 80]}, "seebeck_coefficient_with_scattering_by_density_of_states_microvolt_per_K": {"300 K": [338, 154, 29, -6], "600 K": [146, 230, 69, -5], "900 K": [-100, 116, 107, 1]}, "seebeck_coefficient_by_axis_microvolt_per_K": {"a": {"300 K": [393, 205, 70, 35], "600 K": [312, 300, 140, 63], "900 K": [73, 271, 199, 85]}, "b": {"300 K": [403, 215, 79, 20], "600 K": [56, 306, 152, 42], "900 K": [-179, 114, 201, 64]}, "c": {"300 K": [399, 210, 70, 30], "600 K": [287, 299, 133, 58], "900 K": [31, 248, 187, 82]}}, "conductivity_over_relaxation_time_1e18_per_ohm_m_s": {"300 K": [0.063, 0.61, 4.9, 28], "600 K": [0.086, 0.52, 4.4, 26], "900 K": [0.43, 0.58, 3.9, 25]}, "conductivity_over_relaxation_time_by_axis_1e18_per_ohm_m_s": {"a": {"300 K": [0.053, 0.51, 3.9, 25], "600 K": [0.065, 0.42, 3.6, 24], "900 K": [0.29, 0.45, 3.2, 22]}, "b": {"300 K": [0.025, 0.25, 2.2, 16], "600 K": [0.049, 0.23, 2.1, 14], "900 K": [0.34, 0.33, 1.9, 13]}, "c": {"300 K": [0.11, 1.1, 8.6, 42], "600 K": [0.14, 0.91, 7.7, 41], "900 K": [0.66, 0.97, 6.6, 39]}}, "undoped_seebeck_coefficient_microvolt_per_K": {"300 K": -37, "600 K": -49, "900 K": -56}, "undoped_seebeck_coefficient_with_scattering_by_density_of_states_microvolt_per_K": {"300 K": -130, "600 K": -125, "900 K": -128}, "undoped_seebeck_coefficient_by_axis_microvolt_per_K": {"a": {"300 K": 145, "600 K": 57, "900 K": 31}, "b": {"300 K": -404, "600 K": -258, "900 K": -209}, "c": {"300 K": 59, "600 K": 13, "900 K": -11}}, "undoped_conductivity_over_relaxation_time_1e18_per_ohm_m_s": {"300 K": 0.00066, "600 K": 0.071, "900 K": 0.43}, "undoped_conductivity_over_relaxation_time_by_axis_1e18_per_ohm_m_s": {"a": {"300 K": 0.00046, "600 K": 0.047, "900 K": 0.28}, "b": {"300 K": 0.0005, "600 K": 0.056, "900 K": 0.36}, "c": {"300 K": 0.001, "600 K": 0.11, "900 K": 0.66}}, "undoped_carriers_of_each_sign_per_cm3": {"300 K": 4900000000000000.0, "600 K": 5.9e+17, "900 K": 4.1e+18}, "fermi_level_below_the_valence_band_top_eV": {"300 K": [-0.05, 0.01, 0.14, 0.42], "600 K": [-0.16, -0.05, 0.11, 0.41], "900 K": [-0.2, -0.13, 0.07, 0.39]}, "conductivity_mass_in_electron_masses": {"300 K": [0.45, 0.46, 0.57, 1.0], "600 K": [0.54, 0.55, 0.63, 1.1], "900 K": [0.65, 0.65, 0.72, 1.1]}, "seebeck_mass_in_electron_masses": {"300 K": [0.48, 0.48, 0.53, 0.98], "600 K": [0.52, 0.53, 0.58, 0.96], "900 K": [0.6, 0.61, 0.66, 0.93]}, "highest_power_factor_over_relaxation_time_1e10_W_per_m_K2_s": {"300 K": 3.0, "600 K": 9.2, "900 K": 17}, "doping_at_that_power_factor_per_cm3": {"300 K": 3e+19, "600 K": 6e+20, "900 K": 5e+20}, "seebeck_coefficient_at_that_power_factor_microvolt_per_K": {"300 K": 139, "600 K": 73, "900 K": 112}, "with_a_coefficient_of_at_least_100_microvolt_per_K": {"highest_power_factor_over_relaxation_time_1e10_W_per_m_K2_s": {"600 K": 8.6}, "doping_at_that_power_factor_per_cm3": {"600 K": 2e+20}, "seebeck_coefficient_at_that_power_factor_microvolt_per_K": {"600 K": 100}}, "gap_of_these_bands_eV": 0.38}, "structure": {"cell": {"a": 6.837, "b": 12.998, "c": 6.313}, "sites": [["La", "8j", 0.1872, 0.0998, 0], ["O", "4a", 0, 0, 0.25], ["Te", "8j", 0.1719, 0.3521, 0]], "relaxed_in": "r²SCAN+rVV10", "starting_structure": "a calculated one from the Alexandria database"}, "ground_state": {"method": "r²SCAN+rVV10", "program": "dft", "energy_above_hull_meV_per_atom": 45, "magnetic_order": "none"}, "notes_on_the_results": {"notes": ["The undoped crystal's own electrons and holes change the coefficient by 10 μV/K or more up to 10¹⁸ per cm³ at 600 K and up to 10¹⁹ at 900 K, and the second set's often at heavier doping and lower temperature too. Those values, of which some even have their sign reversed, hang on the gap, and on giving electrons and holes the same relaxation time. r²SCAN usually makes a gap too narrow. HSE06 gives these bands a gap of 0.59 eV.", "The bands have a gap of 0.38 eV, against a gap of 0.59 eV without spin–orbit coupling. r²SCAN puts empty f bands too low and filled ones too high, so these results would be unreliable if the narrow f bands of La lay near a band edge, which this calculation doesn't tell.", "Within 0.3 eV of their top, the valence bands have maxima at Γ (one valley) and at Γ (one valley, 0.26 eV lower).", "The highest power factor is sought among the dopings of 10¹⁷ to 10²¹ per cm³ that give the coefficient the carriers' own sign, and leave the Fermi level within 0.5 eV of the gap. At 600 K its coefficient is under 100 μV/K in size, so the carriers' own conduction of heat would leave a poor thermoelectric."]}, "run_times": {"this_property": ["r²SCAN single point, 2 runs (10 atoms): 8 s (32 k-points) and 15 s (128 k-points) on 4 vCPUs (AMD EPYC).", "r²SCAN single point with band energies (10 atoms, 75 k-points, bands at 95 k-points): 11 s on 16 vCPUs (AMD EPYC).", "r²SCAN single point with band energies (10 atoms, 75 k-points, bands at 8 k-points): 12 s on 4 vCPUs (AMD EPYC).", "r²SCAN+SOC single point with band energies, 3 runs (10 atoms, 75 k-points): from 32 s (bands at 30 k-points) to 55 s (bands at 83 k-points) on 16 vCPUs (Intel Xeon), summing to 2.1 min.", "BoltzTraP2, band interpolation and Boltzmann transport (10 atoms, 5 bands, 143 irreducible k-points): 4 s on 4 vCPUs (AMD EPYC).", "BoltzTraP2, band interpolation and search for valleys (10 atoms, 5 bands, 143 irreducible k-points): 3 s on 4 vCPUs (AMD EPYC).", "Together these used 40 vCPU-minutes."]}}